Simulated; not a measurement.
{"formula": "Na2Cr2O7", "space_group": "P-1", "property": "electric field gradients and quadrupole couplings", "method": {"name": "r²SCAN", "program": "dft", "known_error": "In our tests on 74 crystals, 83 quadrupole couplings of various elements lay typically 10% from the measured ones, and within 25% four times in five, though small ones can be far off."}, "notes": ["The gradients are for atoms at rest. Vzz is the tensor's principal value of largest size. A coupling is the size of eQVzz/h, for the isotope's tabulated quadrupole moment Q (Stone, IAEA, INDC(NDS)-0833, 2021). A site's number counts its element's sites in the structure's order.", "The remaining notes are on the crystal's structure and ground state.", "In a chromate or an alkali metal's vanadate, the gap in r²SCAN can be too wide, as four were by 15 to 23% in our tests."], "caution": "Some of these results are doubtful; see the notes after them.", "structure": {"cell": {"a": 6.95, "b": 6.969, "c": 7.322, "alpha": 62.74, "beta": 85.12, "gamma": 82.86}, "sites": [["Na", "2i", 0.128, 0.2312, 0.3317], ["Na", "2i", 0.3404, 0.3855, 0.7456], ["Cr", "2i", 0.156, 0.7489, 0.2434], ["Cr", "2i", 0.3666, 0.8709, 0.8033], ["O", "2i", 0.0021, 0.3905, 0.7779], ["O", "2i", 0.0618, 0.8926, 0.3542], ["O", "2i", 0.2457, 0.7144, 0.7612], ["O", "2i", 0.3325, 0.5828, 0.3727], ["O", "2i", 0.2468, 0.9244, 0.0008], ["O", "2i", 0.3714, 0.1049, 0.6076], ["O", "2i", 0.4176, 0.2416, 0.1229]], "relaxed_in": "r²SCAN", "starting_structure": "a calculated one from the Materials Project"}, "values": {"sites": {"Na1": {"Vzz_1e21_V_per_m2": 0.55, "asymmetry": 0.82, "Vzz_axis": "at 62° to its shortest bond (to O)", "isotope": "23Na", "quadrupole_coupling_size_MHz": 1.38, "highest_NQR_line_MHz": 0.764}, "Na2": {"Vzz_1e21_V_per_m2": -0.71, "asymmetry": 0.62, "Vzz_axis": "at 31° to its shortest bond (to O)", "isotope": "23Na", "quadrupole_coupling_size_MHz": 1.78, "highest_NQR_line_MHz": 0.948}, "Cr1": {"Vzz_1e21_V_per_m2": 3.05, "asymmetry": 0.33, "isotope": "53Cr", "quadrupole_coupling_size_MHz": 11.1, "highest_NQR_line_MHz": 5.63}, "Cr2": {"Vzz_1e21_V_per_m2": 5.2, "asymmetry": 0.09, "isotope": "53Cr", "quadrupole_coupling_size_MHz": 18.9, "highest_NQR_line_MHz": 9.44}, "O1": {"Vzz_1e21_V_per_m2": -4.45, "asymmetry": 0.7, "isotope": "17O", "quadrupole_coupling_size_MHz": 2.75, "highest_NQR_line_MHz": 0.765}, "O2": {"Vzz_1e21_V_per_m2": -4.18, "asymmetry": 0.83, "isotope": "17O", "quadrupole_coupling_size_MHz": 2.59, "highest_NQR_line_MHz": 0.704}, "O3": {"Vzz_1e21_V_per_m2": -5.01, "asymmetry": 0.67, "isotope": "17O", "quadrupole_coupling_size_MHz": 3.1, "highest_NQR_line_MHz": 0.867}, "O4": {"Vzz_1e21_V_per_m2": -4.33, "asymmetry": 0.54, "isotope": "17O", "quadrupole_coupling_size_MHz": 2.68, "highest_NQR_line_MHz": 0.766}, "O5": {"Vzz_1e21_V_per_m2": 6.03, "asymmetry": 0.51, "isotope": "17O", "quadrupole_coupling_size_MHz": 3.73, "highest_NQR_line_MHz": 1.07}, "O6": {"Vzz_1e21_V_per_m2": -4.77, "asymmetry": 0.77, "isotope": "17O", "quadrupole_coupling_size_MHz": 2.95, "highest_NQR_line_MHz": 0.812}, "O7": {"Vzz_1e21_V_per_m2": -5.01, "asymmetry": 0.55, "isotope": "17O", "quadrupole_coupling_size_MHz": 3.1, "highest_NQR_line_MHz": 0.884}}}, "ground_state": {"method": "r²SCAN", "program": "dft", "energy_above_hull_meV_per_atom": 0, "magnetic_order": "none"}, "notes_on_the_results": {"notes": ["Where the asymmetry is near 1, Vzz's sign and axis say little.", "The remaining notes are on the crystal's structure and ground state.", "The crystal's relaxation moved far from the starting structure."]}, "run_times": {"this_property": ["r²SCAN single point with electric field gradients (22 atoms, 140 k-points): 22 s on 16 vCPUs (AMD EPYC)."]}}